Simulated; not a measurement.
{"step": "HCOOH* → CHOH* + O*", "face": "W(110)", "about": "Part of a network of reactions for the thermal atomic layer deposition of W on itself. The slab was cut from the crystal at rev-vdW-DF2's lattice (a = 3.172 Å), and is 6.7 Å thick, with its lowest 50% of atoms held. In rev-vdW-DF2's tests of this slab with Cl, CO and an adatom, a finer k-mesh than the energies' moved an energy of adsorption by up to 0.04 eV (2.1%), a wider cell (where the site was the same) by 0.010 eV (0.5%), and more held layers by 0.02 eV (0.8%), where the percentages are of those energies' mean size.", "method": "Plane-wave PAW DFT in our DFT code. rev-vdW-DF2 made the structures and vibrations, from starts that learned potentials proposed, and r²SCAN+rVV10, optB88-vdW and RPBE are single points on those structures. optB88-vdW is close kin to rev-vdW-DF2, so their agreement shows little, and RPBE has no dispersion, so it binds large fragments too weakly. A star marks what is adsorbed. Each fragment is alone in its cell on a clean face, where a film that grows is crowded and rough. Energies are electronic, with no zero-point energy unless they say so. The slab is W64, with its lowest 32 atoms held, in a cell of 1.14 nm² by 22.5 Å, with a dipole correction. Its k-mesh is 3×3 for structures and 3×3 for energies, which are extrapolated from a Gaussian smearing of 0.2 eV. Each energy had a search for lower electronic states. rev-vdW-DF2's also tested for a magnet, and the other methods have spin only where it found one. Wavenumbers are with the slab held still, so by the reduced mass the stretch of a bond to one of its atoms is too low, by up to about half where that atom is much the lighter. Reactants and products are each at their lowest found, and apart, from runs that aren't among those timed here. Free molecules and solids were relaxed in rev-vdW-DF2 too, in cells and meshes of their own, and each method has one cutoff for them and the slab. Atoms count as bonded within 1.22 times the sum of their covalent radii plus 0.1 Å, and hollows of different stacking aren't told apart.", "search": "The learned potential PET-MAD began 18 scans and 40 guesses with the bonds half made, and refined the lowest, which it also tried at 24 other places. Another learned potential climbed from 32 copies of the lowest tops. DFT tried 2 of the lowest paths, and a lower one may exist. Moves between sites and conformers are taken to be faster than the step. One calculator jumped between all these structures, which is the likely cause of any warning on its trajectory's energy.", "known_errors": ["Against 15 barriers of small molecules on Ru, Rh, Ir and NiAl, derived from measurements (three are those of functionals that match molecular beams, one of them RPBE), the mean absolute error was 0.41 eV (46% of the mean size) in rev-vdW-DF2, 0.50 (55%) in r²SCAN+rVV10, 0.35 (39%) in optB88-vdW and 0.16 (18%) in RPBE. On average rev-vdW-DF2 put the 7 from the gas 0.56 eV (77%) too low, the 5 splittings on the surface 0.29 eV (31%) too low and the 3 recombinations 0.28 eV (22%) too high. In rev-vdW-DF2, 29 differences between them of over 0.2 eV (0.87 on average) were 58% off, and 86% had the right sign. So rev-vdW-DF2 missed our pass mark (0.2 eV and 25%, with differences under 50% off and 85% right in sign). RPBE met it. Trends between faces are barely tested. No measured case had a halogen, a precursor or a large ligand, or was on Mo or a silicide.", "A random 162 steps were searched again on PET-MAD alone, about three times as hard and from another seed. In rev-vdW-DF2 its top was over 0.1 eV lower (about 14% of a typical barrier) in 24, and that much higher in 11. Only 10 of the lower ones were converged saddles that lead to the products, and those were at most 0.5 eV lower.", "As a test of the program alone, VASP made r²SCAN+rVV10 single points on the same structures for 1099 steps of smaller fragments without spin. Its barriers differed from our DFT code's by a mean 0.004 eV (0.6% of their mean size), and by at most 0.03."], "outcome": "The top is a saddle that was converged on DFT's forces, with a negative curvature along its mode. DFT relaxations from its two sides gave the structures before and after it. Those could stop at 0.05 eV/Å, so either may be a shelf and no true minimum.", "top_above_the_reactants_eV": {"rev-vdW-DF2": 0.35, "r²SCAN+rVV10": 0.35, "optB88-vdW": 0.34, "RPBE": 0.35, "range": "0.01 eV, 3% of their mean size (0.01 eV without RPBE)"}, "top_above_the_free_molecule_eV": {"rev-vdW-DF2": -1.46, "r²SCAN+rVV10": -1.77, "optB88-vdW": -1.47, "RPBE": -0.43, "range": "1.34 eV, 104% of their mean size (0.31 eV without RPBE)", "signs": "agree"}, "reaction_energy_eV": {"rev-vdW-DF2": -1.23, "r²SCAN+rVV10": -1.36, "optB88-vdW": -1.18, "RPBE": -1.22, "range": "0.18 eV, 14% of their mean size (0.18 eV without RPBE)", "signs": "agree"}, "rates": {"about": "By transition-state theory, at kT/h over the highest in free energy of the top and the two sides, with no tunnelling, diffusion or count of equivalent paths. Where two fragments meet, a constant is per site, and is to be multiplied by both coverages. The adsorbate's atoms vibrate harmonically on a rigid slab, with imaginary modes and those under 50 cm⁻¹ raised to that, which understates the entropy of what is loosely bound.", "°C": [200, 300, 400], "forward": {"rev-vdW-DF2_zero_point_change_to_the_top_eV": -0.05, "rev-vdW-DF2_prefactor_over_the_top_at_300_°C_per_s": "9.6e+12", "log10_rate_constant_per_s": {"rev-vdW-DF2": [9.8, 10.4, 10.8], "r²SCAN+rVV10": [9.8, 10.4, 10.8], "optB88-vdW": [9.8, 10.4, 10.9], "RPBE": [9.7, 10.3, 10.8], "range": [0.1, 0.1, 0.1], "range_without_RPBE": [0.0, 0.0, 0.1]}}, "backward": {"rev-vdW-DF2_zero_point_change_to_the_top_eV": 0.05, "rev-vdW-DF2_prefactor_over_the_top_at_300_°C_per_s": "4.1e+12", "log10_rate_constant_per_s": {"rev-vdW-DF2": [-4.7, -1.7, 0.5], "r²SCAN+rVV10": [-6.1, -2.8, -0.5], "optB88-vdW": [-4.1, -1.2, 0.9], "RPBE": [-4.7, -1.7, 0.4], "range": [2.0, 1.6, 1.4], "range_without_RPBE": [2.0, 1.6, 1.4]}}, "from_the_gas": {"about": "Of an ideal gas that is trapped at every collision, and then either leaves or takes this step, on 15 sites a nm².", "collisions_per_site_and_s_at_10_Pa": [12000.0, 11000.0, 10000.0], "log10_chance_per_collision": {"rev-vdW-DF2": [0.0, 0.0, 0.0], "r²SCAN+rVV10": [0.0, 0.0, 0.0], "optB88-vdW": [0.0, 0.0, 0.0], "RPBE": [-0.5, -1.1, -1.6], "range": [0.5, 1.1, 1.6], "range_without_RPBE": [0.0, 0.0, 0.0]}}}, "in_rev-vdW-DF2": {"apart": {"HCOOH*": "O to 2 W; C to 1 W; O to 1 W", "CHOH*": "C to 3 W; O to 1 W", "O*": "O to 3 W"}, "along_the_path": {"before": {"eV_against_the_top_on_the_structures_mesh": -0.34, "parting_O1–C2_Å": 1.44, "bonded": "O to 2 W; C to 1 W; O to 1 W"}, "top": {"eV_against_the_top_on_the_structures_mesh": 0.0, "parting_O1–C2_Å": 1.92, "bonded": "O to 3 W; C to 1 W; O to 1 W"}, "after": {"eV_against_the_top_on_the_structures_mesh": -1.57, "parting_O1–C2_Å": 2.92, "bonded": "O to 3 W; C to 2 W; O to 1 W"}}, "at_the_top": {"bonds_to_the_slab_Å": {"O1–W(s)": [2.06, 2.07, 2.34], "C2–W(s)": [2.11], "O4–W(s)": [2.33]}, "own_bonds_Å": {"C2–H3": 1.1, "C2–O4": 1.37, "O4–H5": 0.98}, "bader_charge_e": -1.16, "bader_charges_e": {"O1": -1.04, "C2": 0.36, "H3": 0.08, "O4": -1.14, "H5": 0.58}, "work_function_eV": {"clean": 5.02, "with_it": 4.25}, "d_band_centre_of_the_bonded_atoms_when_clean_eV": 0.0, "largest_move_of_a_slab_atom_Å": 0.12, "wavenumbers_cm-1": "286i 171 200 259 305 397 443 479 521 888 1063 1126 1310 3005 3474", "structure_Å": "O1 0.00 0.00 1.35; C2 0.25 -1.76 2.08; H3 -0.29 -1.56 3.02; O4 1.60 -1.80 2.24; H5 1.97 -1.26 2.97; W(s) -0.47 -1.93 0.10; W(s) -1.41 0.73 0.04; W(s) 1.42 0.71 0.03; W(s) 2.39 -1.93 0.05"}}, "notes": ["No barrier was sought between the gas and its adsorbed state."], "run_times": ["a search for a fragment's poses with the learned potential PET-MAD (69 atoms): 514 s on 16 vCPUs (Intel Xeon).", "a search for a step's saddles with the learned potential PET-MAD (69 atoms): 635 s on 16 vCPUs (AMD EPYC).", "rev-vdW-DF2 search for a saddle and its ends in our DFT code, with the learned potential PET-MAD choosing the steps (69 atoms): 3,200 s on 16 vCPUs (Intel Xeon).", "rev-vdW-DF2 relaxation of a slab in our DFT code (64 atoms): 78 s on 16 vCPUs (Intel Xeon).", "rev-vdW-DF2 single point on a slab in our DFT code, with a search for lower electronic states, 3 runs (64 to 69 atoms): 35 to 852 s each on 16 vCPUs (AMD EPYC, Intel Xeon).", "r²SCAN+rVV10 single point on a slab in our DFT code, with a search for lower electronic states, 2 runs (64 to 69 atoms): 171 to 196 s each on 16 vCPUs (Intel Xeon).", "optB88-vdW single point on a slab in our DFT code, with a search for lower electronic states, 2 runs (64 to 69 atoms): 47 to 75 s each on 16 vCPUs (AMD EPYC).", "RPBE single point on a slab in our DFT code, with a search for lower electronic states, 2 runs (64 to 69 atoms): 36 to 69 s each on 16 vCPUs (AMD EPYC, Intel Xeon).", "searches for saddles and their ends with a learned potential, and not DFT (69 atoms): 23 s on one shared H100.", "rev-vdW-DF2 force constants of an adsorbate by finite differences in our DFT code (69 atoms): 680 s on 16 vCPUs (AMD EPYC)."]}